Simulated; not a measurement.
{"formula": "K3Hg2Cl7", "space_group": "I4/mmm", "property": "spin–orbit splittings at the band edges", "method": {"name": "r²SCAN with spin–orbit coupling", "program": "dft", "known_error": "In our tests on 11 semiconductors with no atom heavier than tellurium, r²SCAN's split-off energies were typically 5% under the measured ones (in Carrier and Wei, arXiv:cond-mat/0403409), while its gaps are usually too narrow, and its spin splittings have had only one test against measurement (Sakano et al., arXiv:1205.3005)."}, "notes": ["The bands, and so the gap, were made self-consistent with spin–orbit coupling, with no atom moved.", "The crystal has an inversion, which with time reversal keeps every level twofold, so no band's spins are split.", "Coordinates of k are in the reciprocal axes of the conventional cell."], "caution": "The crystal's structure or ground state is in some doubt; see the notes after the results.", "structure": {"cell": {"a": 5.266, "c": 25.383}, "sites": [["K", "2a", 0, 0, 0], ["K", "4e", 0, 0, 0.1755], ["Hg", "4e", 0, 0, 0.3957], ["Cl", "2b", 0, 0, 0.5], ["Cl", "4e", 0, 0, 0.2955], ["Cl", "8g", 0, 0.5, 0.0963]], "relaxed_in": "r²SCAN+rVV10", "starting_structure": "a calculated one from the Alexandria database"}, "values": {"r²SCAN_gap_without_the_coupling_eV": 1.04, "r²SCAN_gap_with_the_coupling_eV": 0.98, "valence_top_at": "zone-boundary point k = (0.5, 0.5, 0)", "conduction_bottom_at": "Γ", "valence_spin_splitting_meV": 0, "valence_spin_splitting_coefficient_α_eV_Å": 0, "conduction_spin_splitting_meV": 0, "conduction_spin_splitting_coefficient_α_eV_Å": 0}, "ground_state": {"method": "r²SCAN+rVV10", "program": "dft", "energy_above_hull_meV_per_atom": 62, "magnetic_order": "none"}, "notes_on_the_results": {"notes": ["Without the coupling, neither edge is a threefold level that lies clear of the other bands, so no split-off energy is given.", "The remaining notes are on the crystal's structure and ground state.", "At its size, the gap in r²SCAN+rVV10 is typically 20 to 40% too narrow, by our tests, and can be under half the real one."]}, "run_times": {"this_property": ["r²SCAN single point, 2 runs (12 atoms): 10 s (25 k-points) and 15 s (100 k-points) on 4 vCPUs (Intel Xeon).", "r²SCAN single point with band energies, 2 runs (12 atoms, 25 k-points): 11 s (bands at 16 k-points) and 19 s (bands at 32 k-points) on 4 vCPUs (Intel Xeon).", "r²SCAN+SOC single point with band energies (12 atoms, 25 k-points, with a search for the band edges over many further k-points): 12 s on 16 vCPUs (Intel Xeon).", "Together these used 6.9 vCPU-minutes."]}}